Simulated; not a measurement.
{"material": "CoAl(110) on TiO₂-ended SrTiO₃(001) (cubic perovskite structure)", "family": "metal films on oxides and halides", "design": {"metal": "CoAl(110)", "substrate": "SrTiO3(001):TiO2"}, "interface": "CoAl(110) on TiO₂-ended SrTiO₃(001) (cubic perovskite structure)", "metal_structure": "caesium chloride", "model": "A clean film on a clean face, at 0 K. It is strained to a common cell with at least six of its atoms to a layer, and never to a smaller one or a multiple of that, even where the two lattices match, so it usually meets the face at many different sites. The work of adhesion is the work to part them, or twice the metal's surface energy if that is less. The contact angle follows from it by the Young–Dupré equation.", "method": "r²SCAN+rVV10 with PAW at 450 eV, in the DFT code. The learned potential PET-MAD searched for the face's reconstruction and the film's placing, and DFT relaxed the lowest that it found, with the ceramic's lower half held and the film's outer layers rigid. There is no dipole correction. Each material's crystal and surface energy, and an insulator's band edges, were calculated once beforehand, and aren't among this design's timed runs.", "check_against_measurements": {"summary": "The work of adhesion was compared with published wetting, mostly read at second hand (Harding 1970, Ogino 1973, Li 1992, Gladkikh 2015, and others). Nearly all is of liquid drops, whose works were divided by 0.78, the median ratio of the liquids' measured tensions to the calculated surface energies. On 46 pairs, changes were 0.73 J/m² off, against 0.84 for predicting none, but changes of substrate alone were no better than predicting none, and Fe, Co and Ni on silica came out about 1 J/m² too low. So the least change is supported only for a change of metal. A single contact angle, fitted to all pairs, does better, at 0.60. Pairs that reacted in the laboratory were left out, though some are allowed here, such as Ti on MgO. The angle was not scored, and the height and the barrier are unchecked. Three pairs that were found later, on Y₂O₃ and BaTiO₃, were missed by 0.4 to 0.6 J/m², and leave those figures nearly as they are. Only 16 of the listed crystals were compared, so the rest are unchecked, as are films of Sb, Bi and compounds.", "properties": {"work of adhesion": {"bar": "missed, with an error in a change of 0.73 J/m² where at most 0.45 was allowed, and 73% of signs right where 80% were needed", "least_change_taken_as_resolved": "0.8 J/m²"}}, "failed": {"a work of adhesion's change between two substrates": "an error in a change of 0.68 J/m², against a bar of 0.45 and 0.60 for predicting no change"}}, "warnings": ["A barrier below about 1 eV may be no barrier at all, since r²SCAN's Fermi level stops near its own conduction edge, which lies up to 0.8 eV below HSE06's.", "There is no Hubbard U, and no spin unless the metal is a magnet, so electrons that pass to the oxide's cations are poorly described.", "The film is perfectly ordered, and none of its elements is let gather at a face. Its contact angle is only formal."], "work_of_adhesion_J_per_m2": 1.5, "work_to_part_J_per_m2": 1.5, "work_to_part_before_sides_relax_J_per_m2": 2.65, "work_to_part_by_PET_MAD_J_per_m2": 1.07, "given_back_as_sides_relax_J_per_m2": {"film": 0.3, "ceramic": 0.85}, "contact_angle_degrees": 116, "metal_surface_energy_J_per_m2": 2.67, "ceramic_surface_energy_mean_of_both_faces_J_per_m2": 1.43, "first_layer_above_highest_ceramic_atom_angstrom": 1.88, "first_layer_to_nearest_ceramic_atom": {"Al–Sr": {"least_angstrom": 4.17, "mean_angstrom": 4.36, "film_atoms": 4, "film_atoms_near_the_least": 2, "near_means_within_angstrom": 0.35}, "Al–O": {"least_angstrom": 1.93, "mean_angstrom": 1.96, "film_atoms": 4, "film_atoms_near_the_least": 4, "near_means_within_angstrom": 0.35}, "Al–Ti": {"least_angstrom": 2.67, "mean_angstrom": 2.76, "film_atoms": 4, "film_atoms_near_the_least": 4, "near_means_within_angstrom": 0.35}, "Co–Sr": {"least_angstrom": 4.3, "mean_angstrom": 4.52, "film_atoms": 4, "film_atoms_near_the_least": 3, "near_means_within_angstrom": 0.35}, "Co–O": {"least_angstrom": 2.05, "mean_angstrom": 2.5, "film_atoms": 4, "film_atoms_near_the_least": 2, "near_means_within_angstrom": 0.35}, "Co–Ti": {"least_angstrom": 2.19, "mean_angstrom": 2.65, "film_atoms": 4, "film_atoms_near_the_least": 1, "near_means_within_angstrom": 0.35}}, "in_the_top_angstrom_of_a_cell_of_the_bare_face": "2 O and 1 Ti", "area_angstrom2": 45.6, "film_principal_strains": [0.0373, -0.0221], "angle_as_laid_between_film_shortest_in_plane_bond_and_face_shortest_repeat_degrees": 11.3, "k_mesh": [5, 3, 1], "electron_barrier_with_HSE06_edges_eV": 0.16, "ceramic_HSE06_gap_on_its_mesh_eV": 3.36, "barrier_range_over_the_middle_atoms_eV": 0.46, "barrier_definition": "The bulk's HSE06 conduction edge, lined up on the electrostatic potential at the slab's middle atoms, less the slab's r²SCAN+rVV10 Fermi level. The range is the span of those atoms' line-ups. That span is between single sites of a thin, relaxed slab, and isn't the mean's error. In 173 test designs the innermost atoms alone moved the mean by at most about 0.25 eV.", "bulk_HSE06_and_r2SCAN_edges_seconds_on_16_CPUs": 19, "crystals": ["CoAl is indexed in Pm-3m, with a = 2.818 Å, as DFT relaxed it. It started from the Materials Project's entry mp-284, which PET-MAD relaxed first."], "structure_relaxed_by_PET_MAD": {"cell_angstrom": [[3.897, 3.897, 0.0], [-7.794, 3.897, 0.0], [0.0, 0.0, 28.952]], "elements": ["Sr", "Sr", "Sr", "O", "O", "O", "Ti", "Ti", "Ti", "O", "O", "O", "O", "O", "O", "Sr", "Sr", "Sr", "O", "O", "O", "Ti", "Ti", "Ti", "O", "O", "O", "O", "O", "O", "Sr", "Sr", "Sr", "O", "O", "O", "Ti", "Ti", "Ti", "O", "O", "O", "O", "O", "O", "Al", "Al", "Al", "Al", "Co", "Co", "Co", "Co", "Al", "Al", "Al", "Al", "Co", "Co", "Co", "Co", "Al", "Al", "Al", "Al", "Co", "Co", "Co", "Co", "Al", "Al", "Al", "Al", "Co", "Co", "Co", "Co"], "positions_angstrom": [[-3.896, 3.898, 5.688], [-7.793, 3.898, 5.688], [0.001, 3.898, 5.688], [-1.949, 5.846, 5.5], [1.948, 1.948, 5.5], [-1.949, 1.948, 5.5], [-1.947, 5.846, 7.4], [-5.844, 5.846, 7.4], [-1.947, 1.949, 7.4], [-3.897, 5.846, 7.446], [0.0, 1.949, 7.446], [-3.897, 1.949, 7.446], [-1.947, 3.897, 7.447], [-5.844, 3.897, 7.447], [1.95, 3.897, 7.447], [-3.897, 3.897, 9.417], [0.0, 0.0, 9.417], [0.0, 3.897, 9.417], [-1.949, 5.846, 9.417], [1.948, 1.948, 9.417], [-1.949, 1.948, 9.417], [-1.964, 5.836, 11.392], [1.933, 1.952, 11.296], [-1.95, 1.938, 11.298], [-3.897, 5.856, 11.385], [0.008, 1.93, 11.349], [-3.886, 1.968, 11.433], [-1.93, 3.895, 11.388], [-5.827, 3.905, 11.432], [1.934, 3.903, 11.348], [-3.912, 3.878, 13.37], [-3.833, 7.722, 13.258], [-0.073, 3.966, 13.261], [-2.002, 5.797, 13.413], [1.94, 2.037, 13.328], [-1.859, 1.935, 13.328], [-2.027, 5.765, 15.569], [-5.901, 5.919, 15.17], [-1.868, 1.894, 15.174], [-4.018, 5.696, 15.516], [0.131, 2.51, 15.422], [-3.828, 1.686, 15.367], [-2.096, 3.782, 15.505], [-6.117, 3.972, 15.368], [2.504, 4.026, 15.424], [0.261, 5.179, 17.288], [-2.623, 8.06, 17.291], [2.184, 7.244, 17.429], [-0.556, 9.985, 17.43], [2.609, 4.61, 17.38], [-0.209, 7.589, 17.699], [4.606, 6.512, 17.383], [-2.062, 5.738, 17.739], [1.726, 3.684, 19.409], [-1.143, 6.663, 19.59], [3.673, 5.634, 19.409], [0.768, 8.572, 19.547], [1.277, 6.109, 19.44], [-1.696, 9.082, 19.441], [3.222, 8.085, 19.453], [-3.616, 7.128, 19.455], [0.286, 5.168, 21.459], [-2.636, 8.091, 21.459], [2.235, 7.117, 21.459], [-0.688, 10.04, 21.459], [2.722, 4.681, 21.459], [-0.201, 7.604, 21.459], [4.67, 6.63, 21.459], [-2.149, 5.656, 21.459], [1.748, 3.707, 23.452], [-1.175, 6.63, 23.452], [3.696, 5.656, 23.452], [0.774, 8.578, 23.452], [1.261, 6.143, 23.452], [-1.662, 9.066, 23.452], [3.209, 8.091, 23.452], [-3.611, 7.117, 23.452]]}, "structure_relaxed_by_DFT": {"cell_angstrom": [[3.897, 3.897, 0.0], [-7.794, 3.897, 0.0], [0.0, 0.0, 28.952]], "elements": ["Sr", "Sr", "Sr", "O", "O", "O", "Ti", "Ti", "Ti", "O", "O", "O", "O", "O", "O", "Sr", "Sr", "Sr", "O", "O", "O", "Ti", "Ti", "Ti", "O", "O", "O", "O", "O", "O", "Sr", "Sr", "Sr", "O", "O", "O", "Ti", "Ti", "Ti", "O", "O", "O", "O", "O", "O", "Al", "Al", "Al", "Al", "Co", "Co", "Co", "Co", "Al", "Al", "Al", "Al", "Co", "Co", "Co", "Co", "Al", "Al", "Al", "Al", "Co", "Co", "Co", "Co", "Al", "Al", "Al", "Al", "Co", "Co", "Co", "Co"], "positions_angstrom": [[-3.896, 3.898, 5.688], [-7.793, 3.898, 5.688], [0.001, 3.898, 5.688], [-1.949, 5.846, 5.5], [1.948, 1.948, 5.5], [-1.949, 1.948, 5.5], [-1.947, 5.846, 7.4], [-5.844, 5.846, 7.4], [-1.947, 1.949, 7.4], [-3.897, 5.846, 7.446], [0.0, 1.949, 7.446], [-3.897, 1.949, 7.446], [-1.947, 3.897, 7.447], [-5.844, 3.897, 7.447], [1.95, 3.897, 7.447], [-3.897, 3.897, 9.417], [0.0, 0.0, 9.417], [0.0, 3.897, 9.417], [-1.949, 5.846, 9.417], [1.948, 1.948, 9.417], [-1.949, 1.948, 9.417], [-1.941, 5.851, 11.39], [1.961, 1.965, 11.295], [-1.929, 1.959, 11.294], [-3.903, 5.863, 11.377], [0.004, 1.93, 11.353], [-3.888, 1.97, 11.417], [-1.934, 3.894, 11.377], [-5.829, 3.909, 11.418], [1.926, 3.904, 11.353], [-3.897, 3.898, 13.39], [-3.807, 7.76, 13.254], [-0.031, 3.99, 13.251], [-1.993, 5.802, 13.377], [1.941, 2.026, 13.32], [-1.875, 1.944, 13.321], [-1.984, 5.813, 15.544], [-5.857, 5.983, 15.159], [-1.809, 1.942, 15.159], [-4.009, 5.7, 15.505], [0.114, 2.482, 15.36], [-3.829, 1.685, 15.361], [-2.103, 3.788, 15.514], [-6.112, 3.971, 15.359], [2.475, 4.016, 15.364], [0.248, 5.183, 17.244], [-2.618, 8.048, 17.245], [2.146, 7.26, 17.425], [-0.54, 9.947, 17.424], [2.596, 4.57, 17.336], [-0.225, 7.577, 17.682], [4.565, 6.499, 17.336], [-2.074, 5.727, 17.73], [1.713, 3.665, 19.377], [-1.149, 6.653, 19.565], [3.658, 5.618, 19.377], [0.755, 8.556, 19.522], [1.266, 6.088, 19.402], [-1.713, 9.068, 19.402], [3.22, 8.069, 19.422], [-3.63, 7.124, 19.422], [0.277, 5.156, 21.431], [-2.645, 8.079, 21.431], [2.226, 7.105, 21.431], [-0.697, 10.028, 21.431], [2.713, 4.669, 21.431], [-0.21, 7.592, 21.431], [4.662, 6.618, 21.431], [-2.158, 5.644, 21.431], [1.739, 3.695, 23.424], [-1.184, 6.618, 23.424], [3.687, 5.644, 23.424], [0.765, 8.566, 23.424], [1.252, 6.131, 23.424], [-1.671, 9.054, 23.424], [3.2, 8.079, 23.424], [-3.62, 7.105, 23.424]]}, "notes_on_the_results": {"warnings": ["The ceramic's top, from which the height is taken, is at its highest Ti, and 0.30 Å above the bare face's. Of the atoms in its outer 1 Å, 1 of 3 Ti has risen by 0.39 Å and 6 of 6 O have risen by 0.12 to 0.27 Å. The rest have kept their heights within 0.1 Å."]}, "run_times": ["search of a film's placings with PET-MAD (77 atoms): 102 s on 16 vCPUs (Intel Xeon).", "r²SCAN+rVV10 relaxation of a slab, 5 runs (32 to 77 atoms): 31 to 256 s each on 16 vCPUs (AMD EPYC).", "r²SCAN+rVV10 levels of a slab (77 atoms): 43 s on 16 vCPUs (AMD EPYC)."]}